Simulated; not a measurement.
{"formula": "PtBr2Cl6", "space_group": "C2/c", "property": "orbital make-up of the electronic states", "method": {"name": "r²SCAN+rVV10, with Löwdin's projections of the states", "program": "our DFT code", "known_error": "In our tests on 61 crystals, our DFT code and VASP agreed within 0.05 eV on a centre and 1 point on a share nine times in ten, but another choice of orbitals often changes a share by 10 to 60% of itself, and typically moves a centre by 0.1 eV, or by 0.3 for an early metal's d and 0.7 for a metal's p."}, "notes": ["Our DFT code projects the states on free atoms' orbitals, made orthogonal by Löwdin's method, and our own script averages over energy, so counts and shares are approximate.", "A shell's centre is the mean energy of the middle 80% of its filled states, over all its element's atoms, and its marks are the means around their 10% and 90% points. Its count includes its share of the bonds, so a formally empty shell has one too.", "Energies are from the valence-band top, and states are counted down to −12 eV, or −17 for Br 4p and Cl 3p. A shell may have gaps between its marks, so its centre is a mean and needn't be a level. Weight in a distant band can pull a mark far out, and the centre too.", "The shares of the highest filled and the lowest empty state are means over any states that are degenerate with them. Those within 0.3 eV can differ, since a flatter band nearby can outweigh that state.", "The rest of the states lies in shells that aren't named, such as most elements' outer s, or in no orbital, as between the atoms. Most metals' empty p shells aren't projected on, so their neighbours' counts and shares take in part of that weight.", "These states are calculated without spin–orbit coupling, which would split Br 4p and Pt 5d."], "caution": "The crystal's structure or ground state is in some doubt; see the notes after the results.", "values": {"filled_shells": {"Pt 5d": {"electrons_per_atom": 8.0, "centre_eV": -4.46, "lower_mark_eV": -6.5, "upper_mark_eV": -1.3}, "Br 4p": {"electrons_per_atom": 4.9, "centre_eV": -2.09, "lower_mark_eV": -5.8, "upper_mark_eV": -0.3}, "Cl 3p": {"electrons_per_atom": 5.2, "centre_eV": -3.02, "lower_mark_eV": -6.0, "upper_mark_eV": -1.0}}, "shares_within_0.3_eV_of_the_valence_band_top_percent": {"Br 4p": 82, "Cl 3p": 17, "Pt 5d": 1, "the rest": 1}, "shares_within_0.3_eV_of_the_conduction_band_bottom_percent": {"Cl 3p": 53, "Pt 5d": 40, "Br 4p": 2, "the rest": 5}, "shares_of_the_highest_filled_state_percent": {"Br 4p": 93, "Cl 3p": 6}, "shares_of_the_lowest_empty_state_percent": {"Cl 3p": 53, "Pt 5d": 40, "Br 4p": 2, "the rest": 5}}, "structure": {"cell": {"a": 12.524, "b": 11.74, "c": 6.531, "beta": 97.55}, "sites": [["Pt", "4e", 0, 0.07, 0.25], ["Br", "8f", 0.1398, 0.4992, 0.6626], ["Cl", "8f", 0.1012, 0.0697, 0.9681], ["Cl", "8f", 0.1087, 0.2067, 0.4164], ["Cl", "8f", 0.137, 0.3528, 0.9065]], "relaxed_in": "r²SCAN+rVV10", "starting_structure": "a calculated one from the Alexandria database"}, "ground_state": {"method": "r²SCAN+rVV10", "program": "our DFT code", "energy_above_hull_meV_per_atom": 52, "magnetic_order": "none"}, "notes_on_the_results": {"notes": ["The remaining notes are on the crystal's structure and ground state.", "Started from a learned potential's guess instead, DFT relaxes the crystal into another form, with space group C2/c and 27.48 Å³ per atom, which is 6 meV per atom lower, and which the energy above the hull doesn't count.", "In our tests on compounds of Rh, Ir, Pd, Pt or Au with oxygen or a halogen, so narrow a gap in r²SCAN+rVV10 was typically 45 to 65% narrower than HSE06's, which may itself be too wide."]}, "run_times": {"this_property": ["Our DFT code, r²SCAN+rVV10 single point with density of states (18 atoms, 80 k-points, 441-point k-mesh for the density of states): 66 s on 16 vCPUs (Intel Xeon)."]}}